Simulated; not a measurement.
{"formula": "NbNiPt5", "space_group": "P4/mmm", "property": "optical response and colour of a metal", "method": {"name": "r²SCAN", "program": "dft", "known_error": "In our tests on 21 metals, its reflectance near 633 nm missed the measured one by 4 percentage points in the median, but by 19 to 28 in copper, TiN and AuAl₂, and in an earlier test by 38 in VN."}, "notes": ["The spectrum is that of independent particles, without local fields or spin–orbit coupling. The free electrons' damping isn't calculated, but taken as 0.1 eV. The transitions between bands are smeared by 0.1 eV, and their lifetimes, which would smooth peaks and dips, are left out.", "A reflectance is a flat surface's at normal incidence, and the colour is that of its mirror reflection in daylight. They and ε are means over polarisations. The film is free-standing and has that mean ε, and the sunlight is AM1.5G. The sphere is far smaller than the wavelength, and a value for a range is a mean over photon energy. The dip is the lowest clear local minimum from 390 to 750 nm, and its place is only rough.", "These are the figures of the magnetic order that is given, and can change much with that order. The plasma energy and colour can be far off if the moments are false.", "The lowest plasmon is taken as the first energy at which ε₁ rises through zero with an ε₂ under 2, or under 5 if that zero is sharp. The strongest peak of energy loss can lie far higher. Over 8 eV ε₁ often grazes zero, so the plasmon can be many eV wide, and another zero could have counted. Its energy hasn't been tested against measurement.", "The remaining notes are on the crystal's structure and ground state.", "r²SCAN can give a metal moments that are too large, or that the real one lacks, and can choose the wrong order."], "caution": "The crystal's structure or ground state is in some doubt; see the notes after the results.", "structure": {"cell": {"a": 3.959, "c": 6.947}, "sites": [["Nb", "1a", 0, 0, 0], ["Ni", "1d", 0.5, 0.5, 0.5], ["Pt", "1c", 0.5, 0.5, 0], ["Pt", "4i", 0, 0.5, 0.2792]], "relaxed_in": "r²SCAN", "starting_structure": "a calculated one from the Alexandria database"}, "values": {"unscreened_plasma_energy_of_free_electrons_eV": 4.49, "least_unscreened_plasma_energy_over_polarisations_eV": 4.41, "polarisation_of_plasmon_and_onset": "none, as they are those of the mean ε", "lowest_plasmon_eV": 23.53, "interband_onset_eV": null, "reflectance_percent": {"450 nm": 65, "550 nm": 58, "633 nm": 55, "650 nm": 54}, "permittivity_at_633_nm": {"ε1": 18, "ε2": 29}, "dip_in_reflectance": {"wavelength_nm": 690, "reflectance_percent": 53}, "interband_ε2": {"0.5 eV": 39, "0.75 eV": 29, "1 eV": 34, "1.25 eV": 36, "1.5 eV": 28, "2 eV": 30, "3 eV": 30, "5 eV": 7.1}, "colour_CIELAB": {"L*": 81, "a*": 0, "b*": -5, "C*": 5}, "sunlight_absorbed_by_an_opaque_piece_percent": 41, "daylight_through_a_10_nm_film_percent": 12, "width_of_hyperbolic_range_eV": 0.0, "absorption_of_a_small_sphere_in_water_um2_per_um3": {"400 to 700 nm": 6.7, "700 to 1350 nm": 3.8}, "mean_interband_ε2_from_800_to_2500_nm": 33}, "ground_state": {"method": "r²SCAN", "program": "dft", "energy_above_hull_meV_per_atom": 50, "magnetic_order": "ferromagnetic", "kind_of_order_is_decided_in_this_method": false}, "notes_on_the_results": {"notes": ["The free electrons' plasma energy is 4.49 eV (4.5 across c and 4.4 along c). The mean ε₁ first rises through zero at 0.75 eV, but with an ε₂ of 34 that is too damped to count as a plasmon. The lowest zero that is sharp, or has little loss, is the plasmon at 23.53 eV.", "Up to 8 eV, the mean ε₂ of the transitions between bands has local peaks of 36 at 1.2 eV and 40 at 2.7 eV. It is already over 1 at 0.3 eV, the lowest energy that is looked at, so no onset is given. A clear window, in which it stays under 1 just above the plasmon, is looked for only where the plasmon lies under 5 eV.", "At 633 nm, depending on the polarisation, it reflects 56% across c and 52% along c, a contrast of 5 points by the unrounded values.", "The absorption of a small sphere of it in water has no strong, clear peak between 0.5 and 5 eV, but rises to 69 μm² per μm³ by 5 eV. The sphere's plasmon needs ε₁ near −3.5 and a small ε₂.", "From 2.65 eV to 2.80 eV, ε₁ is negative for one polarisation and positive for another. But to count as hyperbolic it has to be larger in size than ε₂ in both, and no such range is 0.05 eV wide. Within that stretch it comes nearest at 2.75 eV, where ε is −4.2 + 38i across c and 4.8 + 42i along c.", "The remaining notes are on the crystal's structure and ground state.", "The magnetic order is undecided, since the lowest states are too close to rank with confidence."]}, "run_times": {"this_property": ["r²SCAN single point with independent-particle optics (7 atoms, 784 k-points, 196-point k-mesh for the optics, 131 bands, k·p interpolation between the k-points, spin-polarised): 3.4 min on 4 vCPUs (Intel Xeon)."]}}